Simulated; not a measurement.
{"material": "amorphous B₄₆Si₃₁Zr₂₃ oxide", "family": "silicate glasses and oxynitrides", "design": {"base": "B", "second": "Si", "second_percent": 31, "third": "Zr", "third_percent": 23, "fourth": null, "fourth_percent": 0, "nitrogen": 0}, "nominal_atomic_percent": {"B": 16.61, "O": 63.9, "Si": 11.19, "Zr": 8.3}, "method": "One cell of this glass, which learned potentials quenched from the melt and DFT then relaxed. One cell's values scatter about the glass's. Springs kept the hot anions from pairing. So fast a quench leaves more disorder than a real glass has, and the composition may really crystallise or unmix. VASP then calculated the cells in r²SCAN+rVV10 at one k-point, without spin. A cell counts as relaxed if no force is over 0.15 eV/Å. A learned potential proposes how the ions follow a strain or a field, and directions in which it slides are pinned. That can leave one cell's modulus a fifth too high. The moduli are Voigt's averages, an upper bound. Neighbours are counted within 1.32 times the cation's usual distance to its three nearest anions, and their means are over the cations. The mean bond length averages each kind of bond's median. The formation energy is from the elements' crystals and molecules, whose runs had their own cutoff and k-meshes, with no correction. The electrons' responses are plain r²SCAN's. The spectrum is of independent electrons on a finer mesh, with the empty bands raised by HSE06's shift. Tauc's line is fitted where α is 30,000 to 200,000 per cm, and no gap is given where it ends well below the cells' lowest transitions. The index is at 633 nm, from ε∞ in a finite field, with that spectrum's dispersion.", "check_against_measurements": {"summary": "Against measurements on dense films and bulk glasses of oxides and oxynitrides, this method's mean error, and its root-mean-square error in a change, were: density 1% low and 5% (45 cases); Young's modulus 18% low and 21% (29 cases); index 1% high and 3% (34 cases); dielectric constant κ 3% low and 37% (76 cases); Tauc gap 13% low and 23% (31 cases, and 1 with no value). Over amorphous materials of all sorts, they were 1% high and 2% for 50 bond lengths, and 1% high and 13% for 53 coordination numbers. No formation energy or thermal conductivity was compared.", "properties": {"density": {"bar": "met", "least_change_taken_as_resolved": "12%"}, "Young's modulus": {"bar": "missed, with an error in a change of 21% (23% among films), against a bar of 11% and 64% for predicting no change", "least_change_taken_as_resolved": "26%"}, "refractive index": {"bar": "missed, with an error in a change of 4.1% among films, against a bar of 3.5% and 19% for predicting no change", "least_change_taken_as_resolved": "7%"}, "dielectric constant κ": {"bar": "missed, with an error in a change of 37% (45% among films), against a bar of 15% and 90% for predicting no change", "least_change_taken_as_resolved": "57%"}, "Tauc gap": {"bar": "missed, with an error in a change of 23%, against a bar of 9% and 39% for predicting no change", "least_change_taken_as_resolved": "26%"}, "mean bond length": {"bar": "missed, with an error in a change of 2.7% among films, against a bar of 2% and 22% for predicting no change", "least_change_taken_as_resolved": "4%"}, "mean coordination number": {"bar": "missed, with an error in a change of 13% (15% among films), against a bar of 10% and 69% for predicting no change", "least_change_taken_as_resolved": "17%"}}}, "atoms_in_the_cell": {"B": 16, "O": 62, "Si": 11, "Zr": 8}, "density_g_per_cm3": 2.867, "youngs_modulus_gpa": 71.163, "mean_coordination": 4.057, "mean_bond_length_angstrom": 1.702, "formation_energy_ev_per_atom": -2.894, "static_dielectric_constant": 6.549, "refractive_index": 1.65, "tauc_gap_ev": 5.766, "bulk_modulus_gpa": 43.511, "shear_modulus_gpa": 28.989, "electronic_dielectric_constant": 2.672, "hse06_gap_between_levels_at_gamma_ev": 5.493, "failures": [], "structure_from_the_learned_potential": {"cubic_cell_side_angstrom": 10.847, "positions_angstrom": {"B": [[4.137, 8.911, 9.368], [0.35, 5.229, 4.038], [7.56, 1.039, 6.862], [7.257, 0.134, 4.285], [4.385, 9.225, 5.205], [1.437, 3.482, 6.696], [4.692, 6.644, 8.4], [10.697, 10.533, 7.617], [2.782, 5.016, 7.927], [1.187, 10.174, 5.631], [2.427, 8.17, 10.803], [3.232, 10.606, 4.212], [10.652, 1.757, 2.638], [7.024, 4.683, 2.577], [1.802, 3.251, 3.293], [2.491, 6.301, 1.006]], "O": [[8.827, 6.98, 0.302], [1.226, 0.342, 0.294], [9.377, 2.811, 4.997], [7.58, 5.077, 9.688], [0.573, 8.52, 3.128], [3.791, 6.654, 1.658], [4.647, 4.632, 0.405], [7.559, 0.746, 3.104], [3.897, 1.611, 8.359], [3.112, 3.226, 2.961], [8.857, 1.549, 7.199], [6.422, 1.946, 7.41], [3.633, 0.544, 3.113], [3.57, 9.064, 4.036], [5.776, 5.234, 2.691], [0.835, 8.825, 5.603], [5.039, 4.019, 6.63], [9.911, 5.015, 3.672], [3.126, 4.103, 8.879], [10.372, 0.451, 2.485], [0.128, 3.169, 6.891], [1.044, 2.2, 2.889], [7.79, 4.84, 1.447], [1.895, 10.767, 4.632], [5.89, 2.851, 9.888], [0.814, 0.056, 6.715], [4.986, 2.284, 4.443], [5.794, 6.03, 7.897], [9.234, 7.917, 4.679], [7.606, 8.196, 7.171], [3.472, 2.342, 10.774], [1.806, 4.795, 7.024], [3.479, 6.274, 4.455], [9.792, 1.567, 10.788], [1.31, 4.274, 4.068], [6.25, 6.703, 0.553], [7.341, 0.757, 5.508], [3.486, 6.224, 7.781], [7.341, 10.717, 7.856], [6.606, 6.215, 5.029], [1.294, 2.235, 9.338], [2.848, 8.992, 9.806], [7.507, 3.931, 3.58], [0.715, 6.502, 4.491], [2.367, 6.79, 10.592], [0.027, 8.53, 10.693], [6.862, 9.659, 4.245], [4.763, 7.691, 9.211], [2.296, 8.645, 1.259], [1.61, 5.965, 1.915], [9.701, 9.675, 7.23], [4.193, 10.59, 5.464], [6.97, 0.557, 10.829], [4.867, 10.005, 9.169], [2.436, 2.646, 6.29], [9.56, 2.625, 2.446], [10.732, 0.086, 8.894], [5.246, 2.364, 1.754], [9.082, 9.6, 1.124], [8.418, 8.973, 9.514], [8.366, 4.072, 7.151], [5.034, 8.223, 5.827]], "Si": [[4.254, 2.044, 3.038], [9.077, 3.61, 3.665], [5.142, 5.841, 1.333], [2.878, 2.51, 9.273], [4.872, 3.037, 0.321], [0.315, 1.122, 10.059], [10.791, 7.992, 4.537], [9.275, 8.478, 10.773], [7.648, 5.903, 0.196], [8.301, 9.374, 7.974], [9.406, 2.938, 6.605]], "Zr": [[5.927, 0.78, 9.187], [2.454, 7.393, 3.24], [6.679, 4.127, 8.171], [4.867, 5.941, 5.776], [0.496, 9.748, 1.399], [7.309, 8.041, 5.262], [4.393, 2.13, 6.311], [8.432, 0.73, 1.301]]}}, "structure_relaxed_by_dft": {"cubic_cell_side_angstrom": 10.847, "positions_angstrom": {"B": [[4.121, 8.917, 9.373], [0.359, 5.231, 4.038], [7.559, 1.051, 6.864], [7.237, 0.141, 4.294], [4.394, 9.229, 5.218], [1.459, 3.481, 6.663], [4.703, 6.648, 8.424], [10.687, 10.541, 7.615], [2.788, 5.021, 7.926], [1.196, 10.189, 5.631], [2.407, 8.151, 10.787], [3.245, 10.605, 4.204], [10.653, 1.753, 2.648], [7.014, 4.677, 2.593], [1.809, 3.258, 3.305], [2.468, 6.28, 1.011]], "O": [[8.817, 6.989, 0.326], [1.237, 0.344, 0.298], [9.395, 2.793, 4.986], [7.588, 5.058, 9.707], [0.573, 8.537, 3.136], [3.77, 6.639, 1.669], [4.624, 4.629, 0.404], [7.541, 0.734, 3.1], [3.903, 1.623, 8.336], [3.119, 3.223, 2.954], [8.864, 1.551, 7.2], [6.432, 1.954, 7.422], [3.651, 0.543, 3.102], [3.578, 9.069, 4.04], [5.758, 5.219, 2.695], [0.854, 8.831, 5.608], [5.045, 4.02, 6.625], [9.921, 5.002, 3.667], [3.119, 4.102, 8.879], [10.372, 0.444, 2.503], [0.151, 3.165, 6.878], [1.034, 2.216, 2.91], [7.789, 4.842, 1.467], [1.909, 10.775, 4.631], [5.888, 2.86, 9.877], [0.802, 0.074, 6.707], [5.008, 2.286, 4.426], [5.805, 6.019, 7.928], [9.235, 7.934, 4.685], [7.597, 8.182, 7.166], [3.478, 2.326, 10.759], [1.833, 4.793, 6.999], [3.48, 6.29, 4.458], [9.803, 1.565, 10.792], [1.335, 4.291, 4.081], [6.24, 6.692, 0.559], [7.327, 0.78, 5.51], [3.496, 6.227, 7.798], [7.332, 10.713, 7.856], [6.592, 6.205, 5.041], [1.297, 2.228, 9.324], [2.82, 8.979, 9.789], [7.506, 3.926, 3.597], [0.71, 6.511, 4.49], [2.36, 6.768, 10.592], [0.037, 8.529, 10.694], [6.819, 9.669, 4.271], [4.774, 7.709, 9.219], [2.286, 8.634, 1.248], [1.582, 5.96, 1.927], [9.683, 9.692, 7.219], [4.206, 10.598, 5.471], [6.977, 0.57, 10.827], [4.84, 10.024, 9.186], [2.462, 2.649, 6.244], [9.549, 2.614, 2.437], [10.733, 0.076, 8.899], [5.256, 2.366, 1.739], [9.089, 9.615, 1.118], [8.429, 8.969, 9.51], [8.382, 4.071, 7.134], [5.027, 8.219, 5.846]], "Si": [[4.268, 2.047, 3.025], [9.077, 3.601, 3.662], [5.124, 5.835, 1.337], [2.88, 2.51, 9.258], [4.87, 3.04, 0.308], [0.323, 1.118, 10.054], [10.795, 8.003, 4.547], [9.279, 8.48, 10.776], [7.648, 5.9, 0.211], [8.289, 9.367, 7.97], [9.43, 2.934, 6.595]], "Zr": [[5.927, 0.777, 9.191], [2.455, 7.4, 3.245], [6.703, 4.128, 8.17], [4.848, 5.939, 5.797], [0.502, 9.755, 1.405], [7.303, 8.031, 5.253], [4.416, 2.12, 6.293], [8.435, 0.748, 1.305]]}}, "run_times": ["melt and quench on the learned potential PET-MAD-S 1.6 (with VASP's single points, to correct its pressure), 6 runs (97 atoms): 2,841 to 3,114 s each on 4 vCPUs (Intel Xeon).", "r²SCAN+rVV10 relaxation in VASP, 6 runs (97 atoms): 246 to 377 s each on 16 vCPUs (AMD EPYC, Intel Xeon).", "r²SCAN response to a field in VASP, 4 runs (97 atoms): 883 to 1,540 s each on 16 vCPUs (Intel Xeon).", "r²SCAN response to a field in VASP (again, by damped steps, as the Born charges had missed their sum rule), 3 runs (97 atoms): 1,080 to 2,720 s each on 16 vCPUs (AMD EPYC, Intel Xeon).", "r²SCAN+rVV10 force constants in VASP, 4 runs (97 atoms): 456 to 765 s each on 16 vCPUs (AMD EPYC, Intel Xeon).", "r²SCAN+rVV10 elastic constants in VASP, 5 runs (97 atoms): 722 to 1,010 s each on 16 vCPUs (AMD EPYC, Intel Xeon).", "HSE06 levels in VASP, 4 runs (97 atoms): 101 to 162 s each on 16 vCPUs (AMD EPYC, Intel Xeon).", "r²SCAN optical spectrum in VASP, 4 runs (97 atoms): 413 to 705 s each on 16 vCPUs (AMD EPYC, Intel Xeon).", "r²SCAN+rVV10 elastic constants in VASP, with no result: 1,069 s on 16 vCPUs (AMD EPYC)."]}